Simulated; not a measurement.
{"formula": "CaTe2O5", "space_group": "P2_1/c", "property": "surface energy and band edges", "of": {"face": "(0 0 1)", "termination": "O (out of TeO), with Te (out of TeO) at 0.64 Å, O at 1.32 Å, Ca at 1.47 Å, 3 O at 1.95 Å, Te at 2.78 Å, Te at 2.97 Å, 3 O at 3.80 Å, Ca at 4.28 Å, O at 4.43 Å and TeO at 5.07 Å beneath it as cut"}, "method": {"name": "r²SCAN on a slab", "program": "dft"}, "notes": ["The cut isn't flat, but goes round some atoms.", "The cut breaks 7.4 Ca–O (2.30 to 2.55 Å) and 3.7 Te–O (2.39 Å) bonds per nm², for the two new faces together.", "The slab is bare and stoichiometric. A learned potential (PET-OMat) chose its cut and starting positions, from which r²SCAN relaxed it.", "The values leave out spin–orbit coupling.", "The remaining notes are on the crystal's structure and ground state.", "The gap in r²SCAN is typically 20 to 30% too narrow, by our tests."], "caution": "Some of these results are doubtful; see the notes after them.", "values": {"surface_energy_J_per_m2": null, "ionisation_energy_eV": null, "electron_affinity_eV": null}, "structure": {"cell": {"a": 9.469, "b": 5.735, "c": 11.093, "beta": 114.76}, "sites": [["Ca", "4e", 0.0221, 0.2012, 0.1396], ["Te", "4e", 0.2612, 0.6809, 0.2215], ["Te", "4e", 0.3492, 0.143, 0.4901], ["O", "4e", 0.1171, 0.6428, 0.5866], ["O", "4e", 0.1391, 0.511, 0.2855], ["O", "4e", 0.2043, 0.522, 0.8453], ["O", "4e", 0.2253, 0.0883, 0.5977], ["O", "4e", 0.4779, 0.6066, 0.0909]], "relaxed_in": "r²SCAN", "starting_structure": "a measured one from the Crystallography Open Database", "slab": {"atoms": 64, "thickness_A": 20.1, "surface_cell": {"a": 5.73, "b": 9.47, "gamma": 90.0}}}, "ground_state": {"method": "r²SCAN", "program": "dft", "energy_above_hull_meV_per_atom": 0, "magnetic_order": "none"}, "notes_on_the_results": {"notes": ["More than 3.5 Å below the face, neighbouring atoms move 0.6 Å against each other as the slab relaxes, so it may no longer be a piece of this crystal. So its figures are unreliable, and none is given as a value."], "on_the_method": {"known_error": "None applies, since it gives no value."}}, "run_times": {"this_property": ["The learned potential PET-OMat, first guess at the structure, which DFT may not use (32 atoms): 12 s on 4 vCPUs (AMD EPYC).", "The learned potential PET-OMat, screening and relaxations of candidate slabs, 3 runs (at most 128 atoms): from 3.4 min (1 face) to 17 min (15 faces) on 16 vCPUs, summing to 24 min.", "r²SCAN relaxation in a fixed cell, 2 runs (64 atoms, 6 k-points, cell with vacuum): 1.8 min (8 steps) and 2.9 min (7 steps) on 4 vCPUs (Intel Xeon 6975P-C).", "r²SCAN relaxation in a fixed cell, 3 runs (cell with vacuum): from 50 s (64 atoms, 4 k-points, 9 steps) to 86 s (96 atoms, 4 k-points, 7 steps) on 16 vCPUs (Intel Xeon), summing to 3.6 min.", "r²SCAN single point, 5 runs: from 23 s (32 atoms, 36 k-points) to 87 s (64 atoms, 8 k-points, cell with vacuum) on 4 vCPUs, summing to 4.9 min.", "r²SCAN single point (96 atoms, 8 k-points, cell with vacuum): 4 s on one H100 GPU.", "r²SCAN single point, 4 runs: from 8 s (32 atoms, 30 k-points) to 57 s (96 atoms, 6 k-points, cell with vacuum) on 16 vCPUs (Intel Xeon), summing to 2.2 min.", "r²SCAN single point with band energies, 2 runs (96 atoms, cell with vacuum): 3.0 min (6 k-points, bands at 14 k-points) and 3.2 min (8 k-points, bands at 18 k-points) on 16 vCPUs (Intel Xeon).", "r²SCAN single point with band energies (32 atoms, 12 k-points, bands at 1 k-point): 10 s on 4 vCPUs (AMD EPYC 9R45).", "HSE06 single point with band energies (32 atoms, 12 k-points, bands at 1 k-point): 34 s on 16 vCPUs (AMD EPYC).", "HSE06 single point, 2 runs (64 atoms, cell with vacuum): 2.4 min (6 k-points) and 3.0 min (4 k-points) on 16 vCPUs (Intel Xeon).", "Together these used 12 vCPU-hours and 4 s of an H100.", "These runs were for 3 cuts of its faces together."]}}